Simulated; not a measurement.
{"formula": "LaPtAuGa2", "space_group": "P4/nmm", "property": "Mössbauer parameters", "of": {"nucleus": "197Au"}, "method": {"name": "r²SCAN", "program": "dft", "known_error": "Those of linear gold(I) were 11 to 38% too small, and those of square-planar gold(III) up to 1.9 mm/s off, most of all where the measured one is near zero."}, "notes": ["Spin–orbit coupling is left out, which can move the gradients at and beside Pt and Au. In our tests it moved some heavy elements' by next to nothing, and Bi's in Bi₂Se₃ by over half.", "The line was fitted to shifts from −1.47 to +2.45 mm/s, so one outside that range may be further off."], "values": {"sites": {"Au": {"isomer_shift_mm_per_s": null, "quadrupole_splitting_mm_per_s": 0.09, "Vzz_1e21_V_per_m2": 0.85, "asymmetry": 0, "Vzz_axis": "along c (towards a neighbouring Ga)"}}}, "structure": {"origin_choice": 2, "cell": {"a": 4.402, "c": 10.414}, "sites": [["La", "2c", 0.25, 0.25, 0.2468], ["Pt", "2a", 0.75, 0.25, 0], ["Au", "2c", 0.25, 0.25, 0.6354], ["Ga", "2b", 0.75, 0.25, 0.5], ["Ga", "2c", 0.25, 0.25, 0.8804]], "relaxed_in": "r²SCAN", "starting_structure": "a calculated one from the Open Quantum Materials Database"}, "ground_state": {"method": "r²SCAN", "program": "dft", "energy_above_hull_meV_per_atom": 39, "magnetic_order": "none"}, "notes_on_the_results": {"notes": ["The parameters are for atoms at rest. Velocities are for the γ ray of 77.3 keV. The splitting has the sign of eQVzz, for the ground level's tabulated quadrupole moment Q of +547 mb (Stone, IAEA, INDC(NDS)-0833, 2021).", "At Au the isomer shift comes out as +4.67 mm/s.", "At Au, a coarser mesh of k-points changes the quadrupole splitting by 0.02 mm/s.", "By Löwdin's projections in the DFT code, Au's d orbitals hold 9.51 electrons, and dxy + dx²−y² − (dxz + dyz)/2 − dz² is −0.02, with z along the axis of Vzz. These counts move charge from anions to cations, so they compare only between sites with like neighbours, and to about 0.03 electron. A positive imbalance makes Vzz more positive, but uneven p orbitals, which aren't counted, often outweigh it.", "The isomer shift is against a source in Pt, from the density at the nucleus by a straight line that is fitted to the measured shifts of 12 sites. It misses those by nearly a fifth of their range, so the shift isn't given as a value.", "The remaining notes are on the crystal's structure and ground state.", "The crystal lies 39 meV per atom above another structure of this formula, one from OQMD in space group P4/nmm too but with its atoms arranged differently."]}, "run_times": {"this_property": ["r²SCAN single point with electric field gradients (10 atoms, 1,960 k-points): 3.3 min on 4 vCPUs (Intel Xeon).", "r²SCAN single point with electric field gradients on a coarser k-mesh as a check (10 atoms, 968 k-points): 80 s on 4 vCPUs (Intel Xeon).", "r²SCAN single point (10 atoms, 432 k-points): 47 s on 4 vCPUs (Intel Xeon).", "Together these used 22 vCPU-minutes."]}}